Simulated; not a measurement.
{"formula": "HgAs2", "space_group": "P-3m1", "property": "lattice thermal conductivity", "of": {"temperature_K": 600}, "method": {"name": "the phonons' Boltzmann equation by relaxation times, with three-phonon and isotope scattering, and wave-like tunnelling between branches, on forces from r²SCAN+rVV10", "program": "The DFT code and phono3py 4.13, with our own scripts for the force constants", "known_error": "In our tests near 300 K, some in PBEsol, crystals that were too anharmonic for this method or had imaginary modes came out at 0.3 to 4 times the measured value."}, "notes": ["Wavevectors q are in the reciprocal axes of the conventional cell.", "The values leave out spin–orbit coupling.", "The remaining notes are on the crystal's structure and ground state.", "With spin–orbit coupling a gap in r²SCAN+rVV10 is usually too narrow, so it needn't be nearer the real one than the gap without."], "caution": "Some of these results are doubtful; see the notes after them.", "structure": {"cell": {"a": 3.551, "c": 7.384}, "sites": [["Hg", "1a", 0, 0, 0], ["As", "2d", "1/3", "2/3", 0.4067]], "relaxed_in": "r²SCAN+rVV10", "starting_structure": "a calculated one from the Alexandria database"}, "values": {"conductivity_W_per_m_K": null}, "ground_state": {"method": "r²SCAN+rVV10", "program": "dft", "energy_above_hull_meV_per_atom": 38, "magnetic_order": "none"}, "notes_on_the_results": {"notes": ["The conductivity isn't settled, since the fitted force constants give imaginary phonons, among them one of 8i cm⁻¹ at q = (0, 5/23, 4/11) (in the Brillouin zone of P-3m1), with 76% of its kinetic energy on Hg and 24% on As, which may be the fit's error or a real instability.", "With the imaginary modes simply left out, phono3py gives 0.79 W/(m K) at 600 K, as a mean over directions, with principal values from 0.22 to 1.1. That is by relaxation times and tunnelling, and without four-phonon scattering. It may be far off, and counts as no value. In our test in DFT, five real crystals with modes of up to 110i cm⁻¹ came out at 0.3 to 1.9 times their measured conductivities.", "A separate calculation of its harmonic spectrum, by frozen waves, found no imaginary mode at its own wavevectors.", "The remaining notes are on the crystal's structure and ground state.", "In r²SCAN+rVV10, a gap as narrow as this crystal's is often half the real one, or less."]}, "run_times": {"this_property": ["Drawing of randomly displaced supercells: 1 s on 4 vCPUs (Intel Xeon).", "r²SCAN+rVV10 single point, 42 runs: from 26 s (18 atoms, 36 k-points) to 4.4 min (21 atoms, 56 k-points) on 4 vCPUs, summing to 49 min.", "r²SCAN+rVV10 single point, 52 runs: from 8 s (18 atoms, 36 k-points) to 96 s (30 atoms, 4×4×4 k-mesh) on 16 vCPUs, summing to 17 min.", "r²SCAN+rVV10 single point, 6 runs: from 3 s (30 atoms, 28 k-points) to 4 s (27 atoms, 36 k-points) on one H100 GPU, summing to 21 s.", "phono3py, harmonic phonons, after a fit of force constants to given forces (3 atoms, 5,819 q-points): 5 s on 16 vCPUs (Intel Xeon).", "phono3py, phonon Boltzmann transport by relaxation times with three-phonon scattering, after a fit of force constants to given forces (3 atoms, 5,819 q-points): 6.3 min on 16 vCPUs (AMD EPYC).", "Together these used 9.6 vCPU-hours and 21 s of an H100."]}}